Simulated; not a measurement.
{"formula": "InGaMo2O8", "space_group": "P-3m1", "property": "refractive index and optical absorption", "method": {"name": "r²SCAN+U by independent particles, moved to HSE06's gap, without excitons, local fields, phonons or spin–orbit coupling", "program": "dft", "known_error": "In our tests on 54 crystals with direct gaps over 1.2 eV, it missed the refractive index measured below the gap by 3% on average, while Abbe numbers were about a quarter too high, and absorption near the edge was often only half the measured."}, "notes": ["The onsets share the error of HSE06's gap. In our tests on 35 oxides of early transition metals to which it gave over 4 eV, HSE06's gap was always wider than the measured one, mostly an edge of absorption, by 1.0 eV on average.", "The remaining notes are on the crystal's structure and ground state.", "In our tests on oxides, the gap in r²SCAN with a U missed measured ones by 0.5 eV on average, and was about as often too wide as too narrow."], "values": {"refractive_index_at_long_wavelengths": 2.02, "electronic_permittivity": 4.06, "refractive_index_at_589_nm": 2.08, "refractive_index_at_589_nm_by_polarisation": {"across c": 2.08, "along c": 2.09}, "birefringence_at_long_wavelengths": 0.013, "birefringence_at_589_nm": 0.004, "abbe_number": 20, "onset_of_direct_absorption_at_1_per_μm_eV": 4.12, "onset_above_band_gap_eV": 0.02, "onset_of_direct_absorption_at_10_per_μm_eV": 4.19, "direct_absorption_at_589_nm_per_μm": 0, "efficiency_of_an_ideal_solar_cell_0.5_μm_thick_by_direct_absorption_percent": 0.0}, "structure": {"cell": {"a": 5.658, "c": 7.205}, "sites": [["In", "1a", 0, 0, 0], ["Ga", "1b", 0, 0, 0.5], ["Mo", "2d", "1/3", "2/3", 0.2634], ["O", "2d", "1/3", "2/3", 0.0245], ["O", "6i", 0.1603, 0.8397, 0.3389]], "relaxed_in": "r²SCAN+U (U = 2.7 eV on Mo)", "starting_structure": "a calculated one from the Open Quantum Materials Database"}, "ground_state": {"method": "r²SCAN+U", "program": "dft", "energy_above_hull_meV_per_atom": 178, "magnetic_order": "none"}, "notes_on_the_results": {"notes": ["Every transition is moved up by 0.65 eV, which makes the least direct gap 4.12 eV, as in HSE06. The band gap in HSE06 is 4.10 eV, and without phonons nothing is absorbed between the two.", "The transition across r²SCAN+U's least direct gap, at L, is weak: its Kane energy 2|p|²/m is 0.21 eV, as a mean over polarisations (0.29 across c and 0.06 along c). The first transition at that point whose mean Kane energy is 1 eV or more lies 1.57 eV higher. But absorption is strong just above that gap, so the transition across the least direct gap doesn't describe the edge.", "The polarisations' onsets lie close together: their spread, from where one reaches 1 per μm to where all do, is 0.02 eV.", "Up to 11 eV, the mean ε₂, smoothed by 0.1 eV, has 6 peaks, of which the lowest in energy and the most prominent are 3.6 at 4.4 eV, 6.8 at 5.8 eV, 6.4 at 8.6 eV and 3.9 at 10.7 eV."]}, "run_times": {"this_property": ["HSE06 single point with band energies (12 atoms, 36 k-points, bands at 3 k-points): 16 s on 16 vCPUs (AMD EPYC).", "r²SCAN+U single point with independent-particle optics (12 atoms, 240 k-points, 102 bands, k·p interpolation between the k-points): 51 s on 4 vCPUs (AMD EPYC).", "r²SCAN+U single point with independent-particle optics (12 atoms, 240 k-points, 1 k-point for the optics, 31 empty bands): 23 s on 4 vCPUs (AMD EPYC).", "Together these used 9.2 vCPU-minutes."]}}